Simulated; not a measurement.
{"formula": "LaYCu2O4", "space_group": "P-3m1", "property": "band gap", "method": {"name": "HSE06, without phonons or spin–orbit coupling, but for the values that name the coupling", "program": "dft", "known_error": "In our tests on 80 compounds of Cu or Ag, HSE06 missed the measured gap by 0.35 eV on average, and was usually too narrow."}, "notes": ["The remaining notes are on the crystal's structure and ground state.", "r²SCAN binds monovalent Cu in oxides too weakly against divalent Cu and the metal, by about 0.1 eV for each Cu atom in our test against measurement. So it makes Cu₂O unstable against CuO and Cu, though the real one is stable."], "values": {"band_gap_eV": 3.87, "gap_type": "indirect", "valence_top_at": "H", "conduction_bottom_at": "M", "least_direct_gap_eV": 3.96, "least_direct_gap_at": "M", "band_gap_with_spin_orbit_eV": 3.83}, "structure": {"cell": {"a": 3.696, "c": 11.311}, "sites": [["La", "1a", 0, 0, 0], ["Y", "1b", 0, 0, 0.5], ["Cu", "2d", "1/3", "2/3", 0.2571], ["O", "2d", "1/3", "2/3", 0.0979], ["O", "2d", "1/3", "2/3", 0.4162]], "relaxed_in": "r²SCAN", "starting_structure": "a calculated one from the Open Quantum Materials Database"}, "ground_state": {"method": "r²SCAN", "program": "dft", "energy_above_hull_meV_per_atom": 55, "band_gap_eV": 2.87, "magnetic_order": "none"}, "notes_on_the_results": {"notes": ["The gap with spin–orbit coupling is HSE06's, less the 0.04 eV that the coupling takes from the gap in r²SCAN on this structure."]}, "run_times": {"this_property": ["HSE06 single point with band energies (8 atoms, 72 k-points, bands at 2 k-points): 14 s on 16 vCPUs (AMD EPYC).", "r²SCAN+SOC single point with band energies (8 atoms, 72 k-points, with a search for the band edges over many further k-points): 9 s on 16 vCPUs (AMD EPYC).", "Together these used 6.1 vCPU-minutes.", "Of these, the runs added for a study of the band edges with spin–orbit coupling (methods run: r²SCAN+SOC) used 2.4 vCPU-minutes.", "A calculation may also rest on runs that weren't added for it."]}}